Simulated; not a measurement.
{"reaction": "Ti(MeCp)(OtBu)3 → Ti(MeCp)(OH)(OtBu)2 + Me2C=CH2", "what": "Loss of an alkene from OtBu in tris(tert-butoxo)(methylcyclopentadienyl)titanium, in the gas", "ligands": {"MeCp": "methylcyclopentadienyl", "OtBu": "tert-butoxo", "OH": "hydroxo"}, "about": "Each species is calculated as one uncharged molecule in vacuum, in its lowest form found, whatever its form in a real solid, liquid or vapour. Molecules are chosen to fill series, and some have never been made.", "series": ["Loss of an alkene from OtBu in M(MeCp)(OtBu)3, in the gas", "Loss of an alkene from OtBu in Ti(OtBu)3Z, in the gas"], "method": {"program": "The DFT code, in Gaussian basis sets, with all electrons and scalar relativity (X2C).", "structures": "Shapes, conformers and spins were searched with the learned potential OrbMol-v2. The lowest few of each spin were then relaxed in PBE0-D3(BJ), which also gave the harmonic vibrations. That used x2c-TZVPPall on C and H, and the energies' basis on other atoms.", "energies": "Single points on those structures, each with a search for lower electronic states, in x2c-TZVPPall (quadruple zeta from K on) with added diffuse functions, and with no counterpoise correction. Open shells are unrestricted, and so is a singlet where that lowers it. Each species has the spin that is lowest in ωB97M-V, which is the main method. ωB97M(2) is a double hybrid.", "thermal_terms": "An ideal gas at 1 bar, of rigid rotors with PBE0-D3(BJ)'s unscaled harmonic vibrations. The entropy of modes under about 100 cm⁻¹ is damped by Grimme's formula. Only one conformer counts, so entropies and free energies of floppy molecules are rough. All the methods share these terms, and the spin–orbit shift.", "charges_and_bond_orders": "Intrinsic charges and spin populations come from the DFT code's own form of intrinsic atomic orbitals, and bond orders are Wiberg–Mayer indices in similar orbitals.", "spin_orbit_coupling": "Only degenerate radicals' first-order lowering is counted, from their PBE0 orbitals, or for a free atom from the DFT code's built-in PBE atom."}, "check_against_measurements": "This kind of step is unchecked, as the check had no such case. On 16 measured enthalpies of reductive elimination (of H2, CH4, SiH4 or a halogen, mostly from groups 13 and 14), ωB97M-V is off by a mean of 11 kJ/mol (3.7%), and passes the marks that were set beforehand.", "check_of_the_search": "Of 139 random reactions that were searched again, with 2.5 times the effort and other random starts, 0 of 263 species and 2 of 32 saddles came out over 4 kJ/mol lower. The largest fall in a barrier was 41 kJ/mol (13%). The reaction enthalpies moved by a mean of 0.1 kJ/mol (0.04%). That leaves out 1 whose repeat hadn't ended.", "products_less_reactants": {"enthalpy_at_298_K_kJ_per_mol": {"ωB97M-V": 77.1, "PBE0-D3(BJ)": 80.8, "r²SCAN-D4": 76.5, "ωB97M(2)": 81.0}, "agreement": "The 4 values agree on its sign. They span 4 kJ/mol, or 6% of ωB97M-V's.", "its_parts_kJ_per_mol": {"ωB97M-V electronic energy": 86.7, "spin–orbit shift": 0.0, "PBE0-D3(BJ) zero-point energy": -11.4, "heating to 298 K": 1.8}, "PBE0-D3(BJ)_entropy_at_298_K_J_per_mol_K": 195, "ωB97M-V_Gibbs_energy_at_1_bar_kJ_per_mol": {"298 K": 19, "500 K": -23, "700 K": -65}, "D3(BJ)_dispersion's_part_of_PBE0's_value_kJ_per_mol": 27.7}, "barrier": {"path": "One step, in the reactant's spin, in which a hydrogen moves from the alkyl group's second carbon to the ligand's donor atom, whose bond to that group breaks. No other mechanism was searched, and one may be faster.", "search": "It's the lowest found in 48 tries with the learned potential OrbMol-v2, refined in PBE0-D3(BJ). It was followed downhill to both sides in PBE0-D3(BJ) too.", "check_against_measurements": "This kind of step is unchecked, as the check had no such case. A check on 9 measured activation energies (of β-hydride elimination from alkyls of B, Al and Ga, and of the decay of SiH4, Si2H6 and GeH4) missed its marks, as only 5 gave a saddle in PBE0. With ωB97M-V added for such saddles, 9 of the same cases give one, and ωB97M-V is off by a mean of 10 kJ/mol (6.3%), and most on Si2H6, whose saddle lies under its products. Its changes between like molecules are 83% off, and too few are clear for a verdict.", "from_the_separate_reactants_to_the_saddle_without_tunnelling": {"enthalpy_at_298_K_kJ_per_mol": {"ωB97M-V": 228.5, "PBE0-D3(BJ)": 226.5, "r²SCAN-D4": 208.2, "ωB97M(2)": 226.4}, "agreement": "The 4 values agree on its sign. They span 20 kJ/mol, or 9% of ωB97M-V's.", "its_parts_kJ_per_mol": {"ωB97M-V electronic energy": 246.6, "spin–orbit shift": 0.0, "PBE0-D3(BJ) zero-point energy": -18.9, "heating to 298 K": 0.8}, "PBE0-D3(BJ)_entropy_at_298_K_J_per_mol_K": 6, "ωB97M-V_Gibbs_energy_at_1_bar_kJ_per_mol": {"298 K": 227, "500 K": 226, "700 K": 224}, "D3(BJ)_dispersion's_part_of_PBE0's_value_kJ_per_mol": -3.8}, "saddle_in_PBE0-D3(BJ)": {"imaginary_wavenumber_cm⁻¹": 1070, "breaking": [{"bond": "C–H", "length_Å": 1.203, "order": 0.58}, {"bond": "O–C", "length_Å": 2.309, "order": 0.17}], "forming": [{"bond": "O–H", "length_Å": 1.53, "order": 0.19}], "moving_hydrogen's_intrinsic_charge_e": 0.32, "centre's_intrinsic_charge_e": 1.4, "atoms_Å": "Ti 0.000 0.000 0.000; C 1.221 2.102 0.425; C 1.906 1.460 -0.621; C 2.069 1.961 -2.013; C 2.397 0.237 -0.111; C 2.049 0.148 1.255; C 1.308 1.294 1.584; H 0.707 3.048 0.347; H 2.902 2.666 -2.078; H 2.269 1.140 -2.702; H 1.166 2.467 -2.357; H 2.933 -0.508 -0.679; H 2.263 -0.684 1.907; H 0.860 1.510 2.542; C -2.103 -1.363 -2.451; C -0.822 -0.640 -2.852; C -1.086 0.283 -4.035; C 0.262 -1.654 -3.198; O -0.377 0.158 -1.786; H -1.902 -2.011 -1.597; H -2.870 -0.640 -2.166; H -2.488 -1.972 -3.273; H -1.842 1.024 -3.770; H -1.436 -0.277 -4.904; H -0.171 0.813 -4.306; H 1.181 -1.137 -3.481; H -0.045 -2.294 -4.029; H 0.470 -2.280 -2.328; C -1.049 -1.753 3.045; C -1.290 -2.732 1.970; C -0.398 -3.812 1.763; C -2.554 -2.625 1.226; O -0.014 -1.686 0.355; H -0.019 -1.772 3.392; H -1.700 -2.039 3.882; H -1.335 -0.752 2.718; H 0.307 -4.028 2.559; H 0.135 -3.078 0.973; H -0.781 -4.670 1.220; H -2.580 -3.282 0.360; H -2.729 -1.588 0.936; H -3.358 -2.921 1.913; C -2.486 2.404 -0.369; C -2.476 1.608 0.931; C -3.863 1.020 1.178; C -2.085 2.507 2.099; O -1.571 0.539 0.842; H -2.742 1.755 -1.206; H -3.210 3.221 -0.321; H -1.500 2.826 -0.568; H -4.143 0.364 0.352; H -4.617 1.805 1.264; H -3.868 0.438 2.102; H -2.053 1.928 3.025; H -2.804 3.320 2.227; H -1.100 2.943 1.934"}}, "rates": {"method": "Transition-state theory for this one path, with no tunnelling or recrossing. It's capped where the step or its reverse would outrun the collisions of hard spheres 5 Å across. It's the forward rate alone, in the high-pressure limit, so a small molecule at a reactor's pressure can be far slower, and a surface far faster. The rates aren't checked against measurements, and an error of 10 kJ/mol changes one 8-fold at 300 °C. The methods share their entropies, whose error can be tenfold too, and isn't in the spread.", "200 °C": {"log10_of_the_rate_per_s": {"ωB97M-V": -11.9, "PBE0-D3(BJ)": -11.7, "r²SCAN-D4": -9.7, "ωB97M(2)": -11.7}, "spread_across_methods_in_powers_of_ten": 2.2, "in_ωB97M-V": {"set_by": "the saddle", "ΔH_kJ_per_mol": 229, "log10_of_the_prefactor_of_exp(−ΔH/RT)_per_s": 13.3}}, "300 °C": {"log10_of_the_rate_per_s": {"ωB97M-V": -7.4, "PBE0-D3(BJ)": -7.2, "r²SCAN-D4": -5.6, "ωB97M(2)": -7.2}, "spread_across_methods_in_powers_of_ten": 1.9, "in_ωB97M-V": {"set_by": "the saddle", "ΔH_kJ_per_mol": 229, "log10_of_the_prefactor_of_exp(−ΔH/RT)_per_s": 13.4}}, "400 °C": {"log10_of_the_rate_per_s": {"ωB97M-V": -4.3, "PBE0-D3(BJ)": -4.1, "r²SCAN-D4": -2.7, "ωB97M(2)": -4.1}, "spread_across_methods_in_powers_of_ten": 1.6, "in_ωB97M-V": {"set_by": "the saddle", "ΔH_kJ_per_mol": 229, "log10_of_the_prefactor_of_exp(−ΔH/RT)_per_s": 13.5}}}, "species": [{"species": "Ti(MeCp)(OtBu)3", "name": "tris(tert-butoxo)(methylcyclopentadienyl)titanium", "formula": "C18H34O3Ti", "spin": "singlet", "starts_relaxed": {"by the learned potential": 48, "by DFT, until clearly higher": 2}, "in_PBE0-D3(BJ)": {"bonds_to_the_centre": [{"ligand": "MeCp", "count": 1, "binds": "by 5 of its 5 possible donor atoms", "distances_Å": {"Ti–C": [2.382, 2.386, 2.395, 2.419, 2.452]}, "sum_of_those_bonds'_orders": 1.04, "ligand's_intrinsic_charge_e": -0.36}, {"ligand": "OtBu", "count": 1, "distances_Å": {"Ti–O": 1.822}, "bond_order": 0.92, "relaxed_force_constant_N_per_m": 289, "ligand's_intrinsic_charge_e": -0.39}, {"ligand": "OtBu", "count": 2, "distances_Å": {"Ti–O": 1.795}, "bond_order": 0.99, "relaxed_force_constant_N_per_m": 324, "ligand's_intrinsic_charge_e": -0.34}], "angles_degrees": {"MeCp–Ti–O": [110, 116, 118], "O–Ti–O": [102, 104, 106]}, "centre's_charge_e": {"intrinsic": 1.42, "Bader": 2.2}, "dipole_moment_D": 1.29, "highest_filled_level_eV": -6.37, "orbital_gap_eV": 5.71, "zero_point_energy_kJ_per_mol": 1285.3, "entropy_at_298_K_J_per_mol_K": 744, "strongest_harmonic_infrared_bands_[cm⁻¹,km/mol]": [[1013, 328], [1051, 328], [1079, 233], [1216, 490], [1248, 232]], "atoms_Å": "Ti 0.000 0.000 0.000; C 1.533 1.818 0.446; C 2.174 1.011 -0.511; C 2.538 1.395 -1.900; C 2.380 -0.254 0.087; C 1.906 -0.207 1.414; C 1.366 1.071 1.636; H 1.207 2.835 0.284; H 3.624 1.446 -2.018; H 2.149 0.665 -2.612; H 2.126 2.371 -2.159; H 2.808 -1.116 -0.403; H 1.905 -1.028 2.113; H 0.881 1.412 2.538; C -2.263 -0.715 -2.478; C -0.791 -1.016 -2.729; C -0.385 -0.520 -4.111; C -0.525 -2.509 -2.599; O 0.015 -0.336 -1.790; H -2.558 -1.051 -1.483; H -2.446 0.358 -2.545; H -2.891 -1.220 -3.215; H -0.541 0.558 -4.183; H -0.971 -1.009 -4.891; H 0.671 -0.727 -4.289; H 0.530 -2.718 -2.786; H -1.124 -3.077 -3.314; H -0.768 -2.845 -1.590; C -1.345 -1.362 2.992; C -1.320 -2.207 1.724; C -0.625 -3.537 1.979; C -2.738 -2.430 1.215; O -0.603 -1.528 0.724; H -0.330 -1.193 3.358; H -1.915 -1.858 3.780; H -1.804 -0.394 2.785; H 0.398 -3.369 2.320; H -0.587 -4.122 1.059; H -1.153 -4.116 2.739; H -2.721 -3.020 0.298; H -3.212 -1.470 1.001; H -3.341 -2.959 1.956; C -3.622 1.809 0.491; C -2.166 2.253 0.421; C -1.770 2.964 1.709; C -1.944 3.160 -0.783; O -1.381 1.103 0.268; H -3.772 1.147 1.346; H -4.289 2.667 0.596; H -3.892 1.265 -0.416; H -1.888 2.292 2.561; H -2.397 3.842 1.873; H -0.730 3.289 1.666; H -0.896 3.454 -0.848; H -2.553 4.063 -0.708; H -2.209 2.637 -1.702"}}, {"species": "Ti(MeCp)(OH)(OtBu)2", "name": "bis(tert-butoxo)(hydroxo)(methylcyclopentadienyl)titanium", "formula": "C14H26O3Ti", "spin": "singlet", "starts_relaxed": {"by the learned potential": 48, "by DFT, until clearly higher": 2}, "in_PBE0-D3(BJ)": {"bonds_to_the_centre": [{"ligand": "MeCp", "count": 1, "binds": "by 5 of its 5 possible donor atoms", "distances_Å": {"Ti–C": [2.364, 2.367, 2.39, 2.414, 2.451]}, "sum_of_those_bonds'_orders": 1.07, "ligand's_intrinsic_charge_e": -0.34}, {"ligand": "OH", "count": 1, "distances_Å": {"Ti–O": 1.851}, "bond_order": 0.9, "relaxed_force_constant_N_per_m": 304, "ligand's_intrinsic_charge_e": -0.43}, {"ligand": "OtBu", "count": 2, "distances_Å": {"Ti–O": 1.785}, "bond_order": 1.02, "relaxed_force_constant_N_per_m": 361, "ligand's_intrinsic_charge_e": -0.33}], "angles_degrees": {"MeCp–Ti–O": [108, 118, 119], "O–Ti–O": [102, 104, 105]}, "centre's_charge_e": {"intrinsic": 1.44, "Bader": 2.2}, "dipole_moment_D": 1.93, "highest_filled_level_eV": -6.53, "orbital_gap_eV": 5.88, "zero_point_energy_kJ_per_mol": 990.7, "entropy_at_298_K_J_per_mol_K": 649, "strongest_harmonic_infrared_bands_[cm⁻¹,km/mol]": [[666, 202], [1051, 369], [1079, 273], [1216, 272], [1240, 279]], "atoms_Å": "Ti 0.000 0.000 0.000; C -0.413 -1.425 -1.904; C -1.412 -1.751 -0.972; C -2.879 -1.568 -1.134; C -0.756 -2.260 0.176; C 0.631 -2.280 -0.069; C 0.850 -1.744 -1.351; H -0.587 -0.981 -2.873; H -3.278 -0.958 -0.322; H -3.392 -2.533 -1.128; H -3.109 -1.070 -2.077; H -1.243 -2.555 1.094; H 1.391 -2.593 0.628; H 1.809 -1.584 -1.820; O -1.662 0.570 0.585; H -1.646 1.423 1.022; C 1.464 3.386 -1.750; C 0.815 2.088 -2.213; C 1.753 1.334 -3.146; C -0.515 2.372 -2.898; O 0.573 1.307 -1.073; H 2.407 3.177 -1.243; H 1.665 4.045 -2.597; H 0.806 3.906 -1.053; H 1.296 0.402 -3.483; H 1.990 1.936 -4.025; H 2.685 1.095 -2.631; H -0.989 1.441 -3.210; H -1.190 2.882 -2.209; H -0.373 3.002 -3.779; C 2.317 2.026 2.260; C 2.325 0.534 1.955; C 3.403 0.210 0.928; C 2.535 -0.276 3.226; O 1.066 0.194 1.429; H 1.533 2.256 2.983; H 2.124 2.591 1.347; H 3.276 2.346 2.675; H 3.221 0.765 0.007; H 3.400 -0.857 0.697; H 4.393 0.476 1.305; H 1.741 -0.063 3.942; H 2.516 -1.344 3.001; H 3.495 -0.037 3.688"}}, {"species": "Me2C=CH2", "name": "isobutene", "formula": "C4H8", "smiles": "C=C(C)C", "spin": "singlet"}], "run_times": ["search over shapes, conformers and spins, with the learned potential OrbMol-v2, 3 runs (12 to 56 atoms): 18 to 1,154 s each on 4 vCPUs (AMD EPYC, Intel Xeon).", "PBE0-D3(BJ) relaxations and vibrations, in the DFT code (56 atoms): 925 s on 32 vCPUs (AMD EPYC).", "single points in four functionals, with PBE0's charges and bond orders, in the DFT code, 2 runs (56 atoms): 355 to 583 s each on 32 vCPUs (AMD EPYC, Intel Xeon).", "PBE0-D3(BJ) relaxations and vibrations, in the DFT code (44 atoms): 1,753 s on 16 vCPUs (Intel Xeon).", "single points in four functionals, with PBE0's charges and bond orders, in the DFT code (44 atoms): 559 s on 16 vCPUs (AMD EPYC).", "PBE0-D3(BJ) relaxations and vibrations, in the DFT code (12 atoms): 16 s on 4 vCPUs (AMD EPYC).", "single points in four functionals, with PBE0's charges and bond orders, in the DFT code (12 atoms): 53 s on 4 vCPUs (AMD EPYC).", "search for the saddle point, with the learned potential OrbMol-v2 (56 atoms): 3,855 s on 4 vCPUs (AMD EPYC).", "PBE0-D3(BJ) saddle search and vibrations, in the DFT code (56 atoms): 2,729 s on 32 vCPUs (Intel Xeon)."]}